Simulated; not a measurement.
{"formula": "Cu2MgSnSe4", "space_group": "P-42m", "property": "Seebeck coefficient against doping and temperature", "of": {"carriers": "holes"}, "method": {"name": "Boltzmann equation at a constant relaxation time, on HSE06's bands with spin–orbit coupling", "program": "The DFT code and BoltzTraP2 26.3.1", "known_error": "In our tests on five undoped semimetals at 300 K, it had the wrong sign in two, and missed the measured coefficients by 8 to 79 μV/K, while it gave another, Fe₂VAl, a false gap of about 1 eV. In later tests with the DFT code on ScAs and WSi₂, whose bands overlap by over 1 eV, it had the right signs, and missed their small coefficients by up to 7 μV/K. Our only test on a doped crystal whose bands overlap by over 0.1 eV in r²SCAN was Cu₃SbSe₄, which is really a semiconductor, and there it missed measured coefficients by up to 370 μV/K. Our tests had bands that were fitted to HSE06's levels at fewer k-points."}, "notes": ["The undoped values hang on the gap, and the coefficient above all on the assumption that electrons and holes have the same relaxation time. At 300 K they hold only for a perfect crystal, since a real one's defects can outnumber so few carriers.", "Each mass is that of one parabolic band with as many holes and the same conductivity or Seebeck coefficient. Those are of the holes alone, and count the undoped crystal's own among them.", "The values without an axis are for grains of all orientations side by side.", "While one sign of carrier conducts, the coefficient depends on how the relaxation time changes with energy, and not on its length. The second set of values has scattering in proportion to the density of states, which in doped crystals missed measurements by more, nearly always falling short, and sometimes had the wrong sign.", "Doping only moves the Fermi level in the static crystal's bands, which is crude at 10²¹ per cm³. Phonon drag and polarons are left out, and whether the crystal can be so doped or so heated isn't calculated.", "The remaining notes are on the crystal's structure and ground state.", "r²SCAN puts Cu's and Ag's filled d levels too high, so such a compound's gap is typically 0.6 to 1.1 eV too narrow, and can close."], "caution": "Some of these results are doubtful; see the notes after them.", "values": {"net_doping_per_cm3": [1e+18, 1e+19, 1e+20, 1e+21], "seebeck_coefficient_microvolt_per_K": {"300 K": [509, 314, 143, 60], "600 K": [149, 418, 244, 111], "900 K": [-113, 202, 308, 153]}, "seebeck_coefficient_with_scattering_by_density_of_states_microvolt_per_K": {"300 K": [444, 251, 85, 27], "600 K": [-363, 216, 162, 52], "900 K": [-258, -260, 150, 77]}, "seebeck_coefficient_by_axis_microvolt_per_K": {"a": {"300 K": [510, 315, 144, 61], "600 K": [148, 421, 247, 114], "900 K": [-109, 208, 313, 158]}, "c": {"300 K": [507, 312, 141, 57], "600 K": [150, 413, 238, 103], "900 K": [-122, 189, 297, 140]}}, "conductivity_over_relaxation_time_1e18_per_ohm_m_s": {"300 K": [0.037, 0.37, 3.5, 30], "600 K": [0.07, 0.34, 3.3, 30], "900 K": [0.55, 0.52, 3.1, 29]}, "conductivity_over_relaxation_time_by_axis_1e18_per_ohm_m_s": {"a": {"300 K": [0.037, 0.37, 3.6, 31], "600 K": [0.072, 0.35, 3.3, 31], "900 K": [0.56, 0.54, 3.2, 31]}, "c": {"300 K": [0.037, 0.37, 3.5, 28], "600 K": [0.067, 0.33, 3.1, 27], "900 K": [0.52, 0.49, 2.9, 25]}}, "undoped_seebeck_coefficient_microvolt_per_K": {"300 K": -388, "600 K": -205, "900 K": -144}, "undoped_seebeck_coefficient_with_scattering_by_density_of_states_microvolt_per_K": {"300 K": -690, "600 K": -362, "900 K": -251}, "undoped_seebeck_coefficient_by_axis_microvolt_per_K": {"a": {"300 K": -396, "600 K": -206, "900 K": -141}, "c": {"300 K": -373, "600 K": -203, "900 K": -152}}, "undoped_conductivity_over_relaxation_time_1e18_per_ohm_m_s": {"300 K": 0.00059, "600 K": 0.084, "900 K": 0.58}, "undoped_conductivity_over_relaxation_time_by_axis_1e18_per_ohm_m_s": {"a": {"300 K": 0.0006, "600 K": 0.086, "900 K": 0.6}, "c": {"300 K": 0.00056, "600 K": 0.08, "900 K": 0.56}}, "undoped_carriers_of_each_sign_per_cm3": {"300 K": 3400000000000000.0, "600 K": 5.3e+17, "900 K": 3.9e+18}, "fermi_level_below_the_valence_band_top_eV": {"300 K": [-0.08, -0.02, 0.06, 0.24], "600 K": [-0.22, -0.11, 0.02, 0.22], "900 K": [-0.3, -0.22, -0.05, 0.2]}, "conductivity_mass_in_electron_masses": {"300 K": [0.75, 0.76, 0.8, 0.94], "600 K": [0.84, 0.84, 0.86, 0.94], "900 K": [0.9, 0.9, 0.91, 0.98]}, "seebeck_mass_in_electron_masses": {"300 K": [1.1, 1.1, 1.2, 2.0], "600 K": [1.4, 1.4, 1.5, 2.0], "900 K": [1.7, 1.7, 1.8, 2.1]}, "highest_power_factor_over_relaxation_time_1e10_W_per_m_K2_s": {"300 K": 11, "600 K": 37, "900 K": 67}, "doping_at_that_power_factor_per_cm3": {"300 K": 1e+21, "600 K": 1e+21, "900 K": 1e+21}, "seebeck_coefficient_at_that_power_factor_microvolt_per_K": {"300 K": 60, "600 K": 111, "900 K": 153}, "with_a_coefficient_of_at_least_100_microvolt_per_K": {"highest_power_factor_over_relaxation_time_1e10_W_per_m_K2_s": {"300 K": 7.9}, "doping_at_that_power_factor_per_cm3": {"300 K": 2e+20}, "seebeck_coefficient_at_that_power_factor_microvolt_per_K": {"300 K": 101}}, "gap_of_these_bands_eV": 0.4}, "structure": {"cell": {"a": 5.795, "c": 5.714}, "sites": [["Cu", "2e", 0.5, 0, 0], ["Mg", "1b", 0.5, 0.5, 0.5], ["Sn", "1c", 0, 0, 0.5], ["Se", "4n", 0.2518, 0.2518, 0.2259]], "relaxed_in": "r²SCAN", "starting_structure": "a calculated one from the Open Quantum Materials Database"}, "ground_state": {"method": "r²SCAN", "program": "dft", "energy_above_hull_meV_per_atom": 25, "magnetic_order": "none"}, "notes_on_the_results": {"notes": ["HSE06's levels were calculated at every k-point. A rough fit to them, from r²SCAN's bands, served only to choose the first of those k-points.", "The bands have a gap of 0.40 eV, against an overlap of 0.18 eV in r²SCAN with spin–orbit coupling. HSE06 was made self-consistent on a thin k-mesh, which can widen a narrow gap by about 0.05 eV.", "Within 0.3 eV of their top, the valence bands have maxima at Γ (one valley, shared by 2 bands) and at Γ (one valley, 0.22 eV lower).", "The sums count the calculated bands' states within 1.2 eV of the band edges, with BoltzTraP2's limit on the Fermi function's argument (fd._FD_XMAX) set to 60. For the second set, our script finds the mean squared velocity at each energy in bins of 0.005 meV, on up to eight randomly shifted k-meshes.", "BoltzTraP2 interpolated the bands from 144 k-points that symmetry leaves distinct, and misses further points near the edges by about 1 meV. As a check, the sums were repeated with those further points in the interpolation, with other random shifts. That changes the given tables of Seebeck coefficients and conductivities by 1% or less, with a coefficient's size taken as at least 86 μV/K and at most 500.", "If the real crystal has a gap, even HSE06 may leave it too narrow or closed, since the structure was relaxed without one, which can move the bonds that set it.", "The undoped crystal's own electrons and holes change the coefficient by 10 μV/K or more up to 10¹⁹ per cm³ at 600 K and up to 10¹⁹ at 900 K, and the second set's often at heavier doping and lower temperature too. Those values, of which some even have their sign reversed, hang on the gap, and on giving electrons and holes the same relaxation time.", "The highest power factor is sought among the dopings of 10¹⁷ to 10²¹ per cm³ that give the coefficient the carriers' own sign, and leave the Fermi level within 0.5 eV of the gap. At 300, 600 and 900 K it is still rising at one of those limits. At 300 K its coefficient is under 100 μV/K in size, so the carriers' own conduction of heat would leave a poor thermoelectric."]}, "run_times": {"this_property": ["r²SCAN+SOC single point with band energies, 6 runs (8 atoms, 250 k-points): from 20 s (bands at 6 k-points) to 42 s (bands at 99 k-points) on 16 vCPUs (AMD EPYC), summing to 3.1 min.", "Gaussian-process model of a hybrid's correction to the bands, 5 runs: 2 to 4 s each on 4 vCPUs (Intel Xeon), summing to 12 s.", "HSE06+SOC single point with band energies, 4 runs (8 atoms, 3×3×3 k-mesh, light settings): from 92 s (bands at 12 k-points) to 2.2 min (bands at 18 k-points) on 16 vCPUs (AMD EPYC), summing to 7.3 min.", "HSE06+SOC single point with band energies, 2 runs (8 atoms, 3×3×3 k-mesh, bands at 96 k-points, light settings): 20 to 30 min each on 16 vCPUs (Intel Xeon).", "BoltzTraP2, band interpolation and Boltzmann transport, 2 runs (8 atoms, 10 bands): 26 s (144 irreducible k-points) and 29 s (176 irreducible k-points) on 4 vCPUs (AMD EPYC).", "BoltzTraP2, band interpolation and search for valleys (8 atoms, 10 bands, 144 irreducible k-points): 15 s on 4 vCPUs (AMD EPYC).", "Together these used 16 vCPU-hours."]}}